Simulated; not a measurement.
{"property": "hyperfine couplings of a paramagnetic defect, as ESR and ENDOR would see them", "host": "α-Al₂O₃", "formula": "Al2O3", "defect": "an interstitial Al", "symbol": "Al_i", "charge": 0, "spin_S": "1/2", "method": "Every coupling is calculated by DFT, and not measured, in the plane-wave PAW program VASP 6.6.1 (a patched build), with the tensors as in Szász, Hornos, Marsman and Gali (Phys. Rev. B 88, 075202). Each is under its method's name: the screened hybrid HSE06; DD-PBE0, an unscreened hybrid with a share of 1/ε∞ = 0.322 of exact exchange (with ε∞ from r²SCAN in our DFT code); the meta-GGA r²SCAN; or the GGA PBEsol. With less exact exchange a trapped carrier tends to spread further. The cell has 190 sites, on r²SCAN's lattice from our DFT code, with the Γ point alone, a cutoff of 400 eV and the PAW files Al_GW and O. The starting structure and the spin came from an earlier search over sites, shapes and spins, in r²SCAN and HSE06 in our DFT code. HSE06 relaxed it at that spin, aiming at forces under 0.05 eV/Å. Each method was then made self-consistent at that one structure and spin, from HSE06's orbitals. The contact term includes VASP's perturbative term for the core's polarisation at O, which VASP finds with a GGA's potential in every method. It leaves out the frozen core's polarisation at Al. The calculation is scalar-relativistic, with no spin–orbit coupling, and so has no g shift and no orbital term. It has no vibrations either. Nuclear spins, moments and abundances are from EasySpin's table, after Stone (IAEA INDC(NDS)-0658 and 0650).", "lab_check": "For nuclei other than transition-metal guests' own, the method passed its check against 73 measured couplings of 45 centres: HSE06's median error in a coupling's size was 7%, with 65 within 30%. DD-PBE0's was 7%, r²SCAN's 10% and PBEsol's 19%. HSE06's median error in 16 measured quadrupole couplings' sizes was 8%, and 58 of 71 centres had the point group of their source's model. Signs weren't checked, and many of the measured values were read from abstracts or from others' tables. Another 8 measured centres have no finished calculation.", "known_error": "In tests in HSE06 on a few centres, the largest coupling of the atom with the most spin changed by up to 7% in a cell twice as large (5 centres, in SiC, AlN, Si₃N₄ and HfO₂), by up to 3% with a higher cutoff and finer grids (9 centres), and by under 1% when relaxed further (10). In the first two of those tests, weaker couplings changed by up to 11% and 6%. All of those were at the Γ point. For five more centres in smaller cells of InGaZnO₄, In₂O₃ and ZnO, three of them at a mean-value point, the higher cutoff and finer grids changed none by over 4%. In narrower gaps the spin reaches further, and the errors are larger: for Se⁺ in Si, in PBEsol, 512 sites on a mesh changed the nearest Si's coupling by about 20%, and a weaker one by over a factor of two. Each PAW file was tested on a few small radicals or free ions, against all-electron X2C in PySCF in the same functional, with the coupling's operator by our own code. Each isotope below has VASP's error in a for the worst test with s-like spin, and for the worst with pure p or d spin, whose a comes from polarisation alone, where there was such a test. Those errors are percentages of the all-electron HSE06 value, and a positive one lies on the side away from zero. With p or d spin, much of r²SCAN's and PBEsol's difference from HSE06 in a is this error in the core's treatment, so b and the atoms' spins compare the functionals more fairly. The field gradients weren't tested in that way. Quadrupole couplings of B, Zn, Ga, Ge and In may be somewhat off. Searching 47 defects again, with three times the random moves, found a state that was over 0.1 eV lower at 5 of their 154 stable charges (3%), all in oxides.", "definitions": "Couplings are for H = S·A·I, with the state's whole spin S, and include the sign of the isotope's magnetic moment. The isotropic part a is the contact term. The axial part b is half of the dipolar principal value of largest size, so an axial tensor has a + 2b along its axis and a − b across it. At g = 2, 28.0 MHz splits a line by 1 mT. Vzz is the electric field gradient's principal value of largest size, and η is |Vxx − Vyy|/|Vzz|. In the methods other than HSE06, b and Vzz are from the principal values whose axes lie nearest to HSE06's. An atom's spin is the net spin, in electrons, of all the space that is nearer to it than to any other atom, so a vacancy's is shared among its neighbours. The parts by angular momentum are those within its PAW sphere, which misses much of a diffuse orbital and can take in some of a neighbour's. Places are in Å from the defect's middle. They and the axes are in the Cartesian frame of the primitive cell below. A small v is a vacancy.", "notes": ["The search left doubts about this state, such as whether the rearranged host holds its carrier as much as the defect does, or whether it's the lowest.", "The quadrupole coupling of Al may be somewhat too small, through its PAW file."], "structure_in_HSE06": {"in_words": "One Al lies between the sites, with 3 O at 1.81 Å. One Al lies between the sites, with 3 O at 1.80 Å and 1 Al at 2.24 Å. A 6-fold site of Al is empty, 1.18 Å from the Al and 1.24 Å from the Al. Those two atoms are 2.42 Å apart. Of the host's other atoms, these have drawn apart: Al–O from 1.97 to 2.93 Å, Al–O from 1.97 to 2.93 Å and Al–O from 1.97 to 2.93 Å. A host's atom between the sites, with an empty site beside it, has sometimes just swung aside, with its bonds whole.", "atoms_as_element_x_y_z_spin": ["Al 0.00 0.00 -1.20 0.32", "Al 0.00 0.00 1.22 0.31", "O -1.80 -0.06 1.13 0.05", "O 0.85 1.59 1.14 0.05", "O 0.95 -1.52 1.14 0.05", "O -0.79 -1.61 -1.01 0.06", "O -1.00 1.49 -1.01 0.06", "O 1.79 0.12 -1.01 0.06", "Al 0.00 0.00 3.45 0.01", "O -1.58 -0.10 -2.98 0.00", "O 0.71 1.42 -2.98 0.00", "O 0.87 -1.33 -2.98 0.00"]}, "spin_on_all_atoms_by_element": {"HSE06": {"Al": 0.65, "O": 0.35}, "DD-PBE0": {"Al": 0.65, "O": 0.35}, "r²SCAN": {"Al": 0.66, "O": 0.35}, "PBEsol": {"Al": 0.64, "O": 0.36}}, "isotopes": {"²⁷Al": {"I": "5/2", "γ/2π_MHz/T": 11.103, "Q_barn": 0.1466, "natural_abundance_percent": 100.0, "tests_on_radicals": {"with s-like spin": {"all_electron_a_in_HSE06_MHz": 640, "VASP's_error_percent": {"HSE06": -1, "r²SCAN": -5, "PBEsol": 0}}, "with pure p spin": {"all_electron_a_in_HSE06_MHz": -118, "VASP's_error_percent": {"HSE06": 4, "r²SCAN": 11, "PBEsol": -4}}, "VASP's_error_in_b_in_HSE06_percent": 0}}, "¹⁷O": {"I": "5/2", "γ/2π_MHz/T": -5.774, "Q_barn": -0.0256, "natural_abundance_percent": 0.038, "tests_on_radicals": {"with s-like spin": {"all_electron_a_in_HSE06_MHz": -275, "VASP's_error_percent": {"HSE06": 3, "r²SCAN": 15, "PBEsol": 6}}, "with pure p spin": {"all_electron_a_in_HSE06_MHz": -58.8, "VASP's_error_percent": {"HSE06": 5, "r²SCAN": 69, "PBEsol": 19}}, "VASP's_error_in_b_in_HSE06_percent": 2}}}, "about_the_shells": "No symmetry was imposed on the runs. The approximate point group has those of the crystal's operations that keep the nearby atoms within 0.07 Å (0.2 Å in a flexible network, if its bonds match), and the main spins and their couplings within 15%, in HSE06 or on a mesh if one was run. Spins and tensors are averaged over it, since the supercell and its k-point often have less symmetry than the defect. Where they split like nuclei by more than that, the group found is too low. A shell is the nuclei of one element that lie about as far from the defect's middle and whose principal values match within about 5% of the largest, by symmetry or by chance. Its values are their mean, and its place, neighbours and axis are those of one of them. Only the defect's own atoms, those with the most spin and the most strongly coupled are given, and none that lies nearly as close to the defect's image in the next cell. The values are for one frozen structure, whose spin can be gathered on fewer atoms than ESR finds. A real centre that hops or tunnels between like distortions shows their average, and one on another of the host's sites may differ.", "approximate_point_group": "C3", "shells": [{"nucleus": "²⁷Al", "count": 1, "role": "the defect's own and the one with the most spin in HSE06", "place_Å": "0.00 0.00 -1.20", "neighbours": "3 O at 1.81 Å", "spin_on_each_atom": {"HSE06": 0.321, "DD-PBE0": 0.324, "r²SCAN": 0.321, "PBEsol": 0.299}, "spin_in_its_sphere_in_HSE06": {"s": 0.075, "p": 0.081, "d": 0.038}, "isotropic_a_MHz": {"HSE06": 714, "DD-PBE0": 710, "r²SCAN": 701, "PBEsol": 732}, "axial_b_MHz": {"HSE06": 36.4, "DD-PBE0": 37.4, "r²SCAN": 36.6, "PBEsol": 31.0}, "principal_values_in_HSE06_MHz": [787, 678, 678], "axis_of_b_in_HSE06": "0.00 0.00 1.00", "quadrupole_coupling_eQVzz/h_MHz": {"HSE06": 5.11, "DD-PBE0": 4.82, "r²SCAN": 4.31, "PBEsol": 6.67}, "η_in_HSE06": 0.0}, {"nucleus": "²⁷Al", "count": 1, "role": "the defect's own", "place_Å": "0.00 0.00 1.22", "from_the_nearest_atom_with_the_most_spin_Å": 2.42, "neighbours": "3 O at 1.80 Å and 1 Al at 2.24 Å", "spin_on_each_atom": {"HSE06": 0.306, "DD-PBE0": 0.308, "r²SCAN": 0.308, "PBEsol": 0.294}, "spin_in_its_sphere_in_HSE06": {"s": 0.043, "p": 0.104, "d": 0.028}, "isotropic_a_MHz": {"HSE06": 385, "DD-PBE0": 398, "r²SCAN": 389, "PBEsol": 333}, "axial_b_MHz": {"HSE06": 44.0, "DD-PBE0": 43.7, "r²SCAN": 44.3, "PBEsol": 45.9}, "principal_values_in_HSE06_MHz": [473, 341, 341], "axis_of_b_in_HSE06": "0.00 0.00 1.00", "quadrupole_coupling_eQVzz/h_MHz": {"HSE06": -24.9, "DD-PBE0": -25.6, "r²SCAN": -25.3, "PBEsol": -21.6}, "η_in_HSE06": 0.0}, {"nucleus": "¹⁷O", "count": 3, "place_Å": "-1.00 1.49 -1.01", "from_the_nearest_atom_with_the_most_spin_Å": 1.81, "neighbours": "4 Al at 1.81 to 2.02 Å", "spin_on_each_atom": {"HSE06": 0.06, "DD-PBE0": 0.06, "r²SCAN": 0.059, "PBEsol": 0.06}, "spin_in_its_sphere_in_HSE06": {"s": 0.008, "p": 0.034}, "isotropic_a_MHz": {"HSE06": -79.8, "DD-PBE0": -79.7, "r²SCAN": -81.1, "PBEsol": -81.0}, "core's_part_of_a_in_HSE06_MHz": 4.96, "axial_b_MHz": {"HSE06": -7.95, "DD-PBE0": -8.01, "r²SCAN": -8.02, "PBEsol": -7.61}, "principal_values_in_HSE06_MHz": [-95.7, -71.9, -71.7], "axis_of_b_in_HSE06": "-0.51 0.74 -0.44", "quadrupole_coupling_eQVzz/h_MHz": {"HSE06": -1.63, "DD-PBE0": -1.64, "r²SCAN": -1.6, "PBEsol": -1.54}, "η_in_HSE06": 0.94}, {"nucleus": "¹⁷O", "count": 3, "place_Å": "-1.80 -0.06 1.13", "from_the_nearest_atom_with_the_most_spin_Å": 2.94, "neighbours": "3 Al at 1.75 to 1.80 Å", "spin_on_each_atom": {"HSE06": 0.05, "DD-PBE0": 0.05, "r²SCAN": 0.05, "PBEsol": 0.051}, "spin_in_its_sphere_in_HSE06": {"s": 0.005, "p": 0.031}, "isotropic_a_MHz": {"HSE06": -42.0, "DD-PBE0": -43.6, "r²SCAN": -44.3, "PBEsol": -34.1}, "core's_part_of_a_in_HSE06_MHz": 4.98, "axial_b_MHz": {"HSE06": -7.09, "DD-PBE0": -7.16, "r²SCAN": -7.2, "PBEsol": -6.7}, "principal_values_in_HSE06_MHz": [-56.2, -35.1, -34.7], "axis_of_b_in_HSE06": "0.73 -0.04 -0.68", "quadrupole_coupling_eQVzz/h_MHz": {"HSE06": -3.44, "DD-PBE0": -3.48, "r²SCAN": -3.3, "PBEsol": -3.11}, "η_in_HSE06": 0.92}, {"nucleus": "¹⁷O", "count": 3, "place_Å": "-1.68 -2.66 -3.08", "from_the_nearest_atom_with_the_most_spin_Å": 3.67, "neighbours": "4 Al at 1.83 to 2.02 Å", "spin_on_each_atom": {"HSE06": 0.002, "DD-PBE0": 0.002, "r²SCAN": 0.003, "PBEsol": 0.003}, "spin_in_its_sphere_in_HSE06": {"p": 0.001}, "isotropic_a_MHz": {"HSE06": -4.38, "DD-PBE0": -4.04, "r²SCAN": -4.83, "PBEsol": -6.35}, "core's_part_of_a_in_HSE06_MHz": 0.15, "axial_b_MHz": {"HSE06": -0.39, "DD-PBE0": -0.38, "r²SCAN": -0.41, "PBEsol": -0.41}, "principal_values_in_HSE06_MHz": [-5.15, -4.0, -3.98], "axis_of_b_in_HSE06": "0.31 0.42 0.85", "quadrupole_coupling_eQVzz/h_MHz": {"HSE06": 2.04, "DD-PBE0": 2.04, "r²SCAN": 1.93, "PBEsol": 1.89}, "η_in_HSE06": 0.29}], "agreement_between_methods": {"about": "Each is against HSE06. The overlap is 1 − Σ|s − s′|/Σ(|s| + |s′|) over all atoms, and is 1 where their spins are the same. The counts and the mean are over the shells above that have a principal value of 5 MHz or more in HSE06, and the mean is of the changes' sizes, in the principal value whose axis lies nearest to that of HSE06's largest.", "DD-PBE0": {"overlap_of_the_atoms'_spins": 0.99, "shells_with_the_same_sign_of_a": "5 of 5", "same_strongest_shell": true, "mean_change_in_the_largest_principal_value_percent": 3}, "r²SCAN": {"overlap_of_the_atoms'_spins": 0.99, "shells_with_the_same_sign_of_a": "5 of 5", "same_strongest_shell": true, "mean_change_in_the_largest_principal_value_percent": 4}, "PBEsol": {"overlap_of_the_atoms'_spins": 0.97, "shells_with_the_same_sign_of_a": "5 of 5", "same_strongest_shell": true, "mean_change_in_the_largest_principal_value_percent": 13}}, "host_crystal": {"space_group": "R-3c", "primitive_cell_Å": ["-4.7596 0.0000 0.0000", "2.3798 -4.1219 0.0000", "-2.3798 1.3740 4.3321"], "supercell_matrix": [[-2, -3, -1], [0, 2, -1], [3, 0, -1]], "nearest_image_Å": 12.7}, "run_times": ["a rough start in PBEsol or PBEsol+U, an HSE06 relaxation, and the couplings in HSE06 and then in the three other methods, in VASP (191 atoms): 3,885 s on 16 vCPUs (AMD EPYC)."]}